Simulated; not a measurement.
{"material": "amorphous As₃₄Ga₂₄Se₄₂", "nominal_atomic_percent": {"As": 34.0, "Ga": 24.0, "Se": 42.0}, "how_its_cells_were_made": "A learned potential (a NEP) cooled 6 melts of about 100 atoms (starting temperature 1200 K) at 0.7 K/ps, under 0.3 GPa, and another, PET-MAD, annealed them. VASP, in r²SCAN+rVV10 without spin, then relaxed each glass's atoms and volume at 0 K. The melts were cooled under a load, which was chosen to bring six trial glasses near their measured densities. So fast a quench leaves more disorder than a real glass has, and the composition may really crystallise or unmix.", "cells": 6, "density": {"method": "The volume that VASP's r²SCAN+rVV10 gave after the learned potential's quench.", "known_error": "It was about 4% under the measured density in 32 chalcogenide glasses and films.", "g_per_cm3": 4.74}, "thermal_conductivity": {"method": "Calculated by the harmonic theory of Allen and Feldman, in r²SCAN+rVV10 without spin, by our plane-wave PAW DFT code. That relaxed each cell's atoms again at its volume, to 0.003 eV/Å, and found its force constants by perturbation theory, at 420 eV and Γ. They were interpolated to 4×4×4 wavevectors, with the long-ranged forces of the Born charges. Those forces are left out in cells 1, 3, 4 and 6, where the filled and empty levels at that k-point, which may be a defect's, lie within 0.5 eV, and the levels there are smeared by 0.05 eV. A mode's diffusivity sums its couplings to the others by the heat flux, and we gave that sum's delta function a Gaussian's standard deviation of 0.47 to 0.5 meV, which is four spacings of the lower half of the modes. The modes have Bose–Einstein statistics, and the structure is frozen at every temperature. Anharmonicity, the long free paths of sound waves, any electrons' heat and a film's interfaces are left out.", "known_error": "It usually reads low, and it failed its check on changes. For about 35 chalcogenide glasses and films at room temperature, it gave a median of about 0.75 of the measured value, and 0.6 to 1.15 for eight in ten. Most bulk selenides read about 0.7, as did Ge₂Sb₂Te₅, the best-measured film, while one laboratory's films and two Te-rich glasses mostly read high. It followed the changes among bulk Ge–Ga–Se glasses, but among like tellurides it did worse than assuming none. Other temperatures are unchecked, and many such glasses soften or crystallise below 600 K.", "numerical_tests": "In tests on about ten chalcogenide cells, another k-point moved the value at 300 K by up to 4%, and the recommended 500 eV by about 1% at most. Leaving out the Born charges' forces lowered it by 2 to 6%. VASP's force constants, with our own sum, gave 7% more in one cell. Twice the atoms moved GeSe₂'s by −1 ± 3%.", "at_300_k_w_per_m_k": 0.196, "its_standard_error_over_the_cells": 0.005, "by_cell_at_300_k_w_per_m_k": {"1": 0.198, "2": 0.199, "3": 0.189, "4": 0.189, "5": 0.219, "6": 0.182}, "thermal_diffusivity_at_300_k_mm2_per_s": 0.132, "by_temperature_w_per_m_k": {"100 K": 0.17, "150 K": 0.185, "200 K": 0.191, "250 K": 0.194, "300 K": 0.196, "400 K": 0.198, "500 K": 0.199, "600 K": 0.199}}, "minimum_thermal_conductivity": {"method": "Cahill and Pohl's formula, for comparison, with the speeds of sound from Voigt's averages of VASP's r²SCAN+rVV10 elastic constants. For those a learned potential proposed how the ions follow a strain.", "known_error": "It reads high. For about 35 chalcogenides, the value at 300 K was a median 1.3 times the measured one, and 1.1 to 2.1 for eight in ten. Such cells' Young's moduli average about 14% under the measured ones, so the speeds are probably a little low.", "longitudinal_and_transverse_speeds_km_per_s": [2.93, 1.65], "at_300_k_w_per_m_k": 0.38, "at_high_temperature_w_per_m_k": 0.39}, "thermodynamics": {"method": "Our harmonic sums over the same r²SCAN+rVV10 modes of our DFT code, at constant volume.", "known_error": "They weren't checked against measurements. They leave out anharmonicity, expansion, the glass transition and the configurational entropy.", "heat_capacity_j_per_g_k": {"100 K": 0.222, "150 K": 0.27, "200 K": 0.294, "250 K": 0.306, "300 K": 0.313, "400 K": 0.321, "500 K": 0.324, "600 K": 0.326}, "vibrational_entropy_at_300_k_j_per_k_and_mole_of_atoms": 38.2, "zero_point_energy_mev_per_atom": 28.3}, "vibrations": {"method": "Our sums over the same harmonic r²SCAN+rVV10 modes and Allen–Feldman diffusivities of our DFT code, with the cells pooled. A participation ratio is 1 where all atoms share a mode's energy equally.", "known_error": "They weren't checked against measurements. In four cells of various glasses, VASP's wavenumbers agreed within about 5 cm⁻¹ (root mean square). So small a cell describes the lowest band poorly, and overstates a localised mode's participation ratio.", "columns": ["per cent of the modes", "their mean diffusivity in mm²/s", "per cent of the conductivity at 300 K", "their mean participation ratio at Γ", "per cent of the infrared intensity at Γ, by the Born charges of cells 2 and 5"], "by_wavenumber_per_cm": {"0 to 20": [0.9, 0.821, 6.0, 0.2, 0.3], "20 to 40": [5.4, 0.384, 16.6, 0.43, 0.8], "40 to 60": [8.8, 0.272, 19.0, 0.46, 1.5], "60 to 80": [10.7, 0.21, 17.9, 0.49, 2.6], "80 to 100": [10.4, 0.174, 14.2, 0.49, 3.4], "100 to 120": [7.7, 0.133, 8.0, 0.46, 3.4], "120 to 140": [5.1, 0.071, 2.8, 0.32, 2.7], "140 to 160": [3.7, 0.037, 1.0, 0.19, 3.9], "160 to 180": [5.1, 0.05, 1.9, 0.2, 5.5], "180 to 200": [5.7, 0.044, 1.9, 0.21, 10.6], "200 to 220": [7.6, 0.04, 2.2, 0.23, 17.8], "220 to 240": [9.7, 0.049, 3.5, 0.29, 17.3], "240 to 260": [9.0, 0.046, 3.0, 0.26, 13.9], "260 to 280": [6.6, 0.033, 1.5, 0.18, 10.8], "280 to 300": [3.1, 0.021, 0.4, 0.09, 4.3], "300 to 320": [0.4, 0.002, 0.0, 0.03, 1.0], "320 to 340": [0.1, 0.001, 0.0, 0.02, 0.3]}}, "run_times": ["r²SCAN+rVV10 relaxation, perturbation theory and Allen–Feldman sums in our DFT code, 4 runs (100 atoms): 2,989 to 3,445 s each on 16 vCPUs (AMD EPYC).", "r²SCAN+rVV10 relaxation, perturbation theory with a field and Allen–Feldman sums in our DFT code, 2 runs (100 atoms): 2,522 to 2,925 s each on 16 vCPUs (AMD EPYC)."]}